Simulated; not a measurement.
{"formula": "La5RuSn2", "space_group": "Pbam", "property": "Bader charges", "method": {"name": "r²SCAN, with Bader's analysis of the density", "program": "our DFT code", "known_error": "In our tests on over 100 crystals, our DFT code's and VASP's mean charges of an element differed by 0.01 e in the median, and by about 0.3 e at most, in perchlorates, where our DFT code's match a calculation with all the electrons."}, "notes": ["Sites are numbered by element in the order of the structure's list, and are given only where an element's atoms differ by 0.05 e or more.", "A Bader charge is not an oxidation state: in a salt it's usually smaller, and in an alloy it also counts how the atoms share the space.", "Our own script averages the atoms' charges, and gives any maximum of the density on a bond between two like atoms of a non-metal or metalloid to those atoms.", "Electrons between the atoms, as in an electride, count as an atom's unless the density has a maximum there.", "The values leave out spin–orbit coupling."], "values": {"mean_charges_e": {"La": 1.16, "Ru": -2.01, "Sn": -1.88}, "charges_of_unlike_sites_e": {"La1": 1.04, "La2": 1.23, "La3": 1.14}, "mean_basin_volumes_Å3": {"La": 27.0, "Ru": 34.4, "Sn": 43.0}}, "structure": {"cell": {"a": 8.375, "b": 12.643, "c": 4.826}, "sites": [["La", "2a", 0, 0, 0], ["La", "4g", 0.1253, 0.3042, 0], ["La", "4h", 0.1921, 0.5664, 0.5], ["Ru", "2c", 0, 0.5, 0], ["Sn", "4h", 0.0845, 0.8294, 0.5]], "relaxed_in": "r²SCAN", "starting_structure": "a calculated one from the Alexandria database"}, "ground_state": {"method": "r²SCAN", "program": "our DFT code", "energy_above_hull_meV_per_atom": 0, "magnetic_order": "none"}, "run_times": {"this_property": ["Our DFT code, r²SCAN single point with Bader charges (16 atoms, 160 k-points): 21 s on 16 vCPUs (AMD EPYC)."]}}